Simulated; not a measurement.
{"step": "CH3CNC* → CH2CNC* + H*", "face": "Ru(10-15)", "about": "Part of a network of reactions for the thermal atomic layer deposition of Ru on itself. The slab was cut from the crystal at rev-vdW-DF2's lattice (a = 2.711, c = 4.276 Å), and is 7.2 Å thick, with its lowest 50% of atoms held. It has narrow (0001) terraces, between steps of both close-packed sorts. In rev-vdW-DF2's tests of this slab with Cl, CO and an adatom, a finer k-mesh than the energies' moved an energy of adsorption by up to 0.01 eV (0.6%), a wider cell (where the site was the same) by 0.01 eV (0.6%), and more held layers by 0.13 eV (7.0%), where the percentages are of those energies' mean size.", "method": "Plane-wave PAW DFT in our DFT code. rev-vdW-DF2 made the structures and vibrations, from starts that learned potentials proposed, and r²SCAN+rVV10, optB88-vdW and RPBE are single points on those structures. optB88-vdW is close kin to rev-vdW-DF2, so their agreement shows little, and RPBE has no dispersion, so it binds large fragments too weakly. A star marks what is adsorbed. Each fragment is alone in its cell on a clean face, where a film that grows is crowded and rough. Energies are electronic, with no zero-point energy unless they say so. The slab is Ru80, with its lowest 40 atoms held, in a cell of 1.35 nm² by 25 Å, with a dipole correction. Its k-mesh is 2×2 shifted for structures and 3×3 for energies, which are extrapolated from a Gaussian smearing of 0.2 eV. Each energy had a search for lower electronic states. rev-vdW-DF2's also tested for a magnet, and the other methods have spin only where it found one. Wavenumbers are with the slab held still, so by the reduced mass the stretch of a bond to one of its atoms is too low, by up to about half where that atom is much the lighter. Reactants and products are each at their lowest found, and apart, from runs that aren't among those timed here. Atoms count as bonded within 1.22 times the sum of their covalent radii plus 0.1 Å, and hollows of different stacking aren't told apart.", "search": "The learned potential PET-MAD began 18 scans and 40 guesses with the bonds half made, and refined the lowest, which it also tried at 24 other places. Another learned potential climbed from 32 copies of the lowest tops. DFT tried 3 of the lowest paths, and a lower one may exist. Moves between sites and conformers are taken to be faster than the step. One calculator jumped between all these structures, which is the likely cause of any warning on its trajectory's energy.", "known_errors": ["Against 15 barriers of small molecules on Ru, Rh, Ir and NiAl, derived from measurements (three are those of functionals that match molecular beams, one of them RPBE), the mean absolute error was 0.41 eV (46% of the mean size) in rev-vdW-DF2, 0.50 (55%) in r²SCAN+rVV10, 0.35 (39%) in optB88-vdW and 0.16 (18%) in RPBE. On average rev-vdW-DF2 put the 7 from the gas 0.56 eV (77%) too low, the 5 splittings on the surface 0.29 eV (31%) too low and the 3 recombinations 0.28 eV (22%) too high. In rev-vdW-DF2, 29 differences between them of over 0.2 eV (0.87 on average) were 58% off, and 86% had the right sign. So rev-vdW-DF2 missed our pass mark (0.2 eV and 25%, with differences under 50% off and 85% right in sign). RPBE met it. Trends between faces are barely tested. No measured case had a halogen, a precursor or a large ligand, or was on Mo or a silicide.", "A random 162 steps were searched again on PET-MAD alone, about three times as hard and from another seed. In rev-vdW-DF2 its top was over 0.1 eV lower (about 14% of a typical barrier) in 24, and that much higher in 11. Only 10 of the lower ones were converged saddles that lead to the products, and those were at most 0.5 eV lower.", "As a test of the program alone, VASP made r²SCAN+rVV10 single points on the same structures for 1099 steps of smaller fragments without spin. Its barriers differed from our DFT code's by a mean 0.004 eV (0.6% of their mean size), and by at most 0.03."], "outcome": "The top is a saddle that was converged on DFT's forces, with a negative curvature along its mode. DFT relaxations from its two sides gave the structures before and after it. Those could stop at 0.05 eV/Å, so either may be a shelf and no true minimum.", "top_above_the_reactants_eV": {"rev-vdW-DF2": 0.52, "r²SCAN+rVV10": 0.48, "optB88-vdW": 0.59, "RPBE": 0.69, "range": "0.21 eV, 37% of their mean size (0.11 eV without RPBE)"}, "reaction_energy_eV": {"rev-vdW-DF2": -0.08, "r²SCAN+rVV10": -0.17, "optB88-vdW": -0.03, "RPBE": 0.09, "range": "0.26 eV, of values near zero (0.14 eV without RPBE)", "signs": "differ, but only by RPBE's"}, "rates": {"about": "By transition-state theory, at kT/h over the highest in free energy of the top and the two sides, with no tunnelling, diffusion or count of equivalent paths. Where two fragments meet, a constant is per site, and is to be multiplied by both coverages. The adsorbate's atoms vibrate harmonically on a rigid slab, with imaginary modes and those under 50 cm⁻¹ raised to that, which understates the entropy of what is loosely bound.", "°C": [200, 300, 400], "forward": {"rev-vdW-DF2_zero_point_change_to_the_top_eV": -0.13, "rev-vdW-DF2_prefactor_over_the_top_at_300_°C_per_s": "1.6e+12", "log10_rate_constant_per_s": {"rev-vdW-DF2": [8.1, 8.8, 9.3], "r²SCAN+rVV10": [8.5, 9.2, 9.6], "optB88-vdW": [7.2, 8.1, 8.8], "RPBE": [6.2, 7.3, 8.1], "range": [2.3, 1.9, 1.5], "range_without_RPBE": [1.3, 1.1, 0.8]}}, "backward": {"rev-vdW-DF2_zero_point_change_to_the_top_eV": 0.0, "rev-vdW-DF2_prefactor_over_the_top_at_300_°C_per_s": "8.9e+12", "log10_rate_constant_per_s": {"rev-vdW-DF2": [6.6, 7.7, 8.5], "r²SCAN+rVV10": [6.1, 7.3, 8.2], "optB88-vdW": [6.3, 7.5, 8.4], "RPBE": [6.6, 7.8, 8.6], "range": [0.5, 0.5, 0.4], "range_without_RPBE": [0.5, 0.4, 0.3]}}}, "in_rev-vdW-DF2": {"apart": {"CH3CNC*": "C to 3 Ru; C to 2 Ru", "CH2CNC*": "C to 3 Ru; C to 2 Ru; C to 1 Ru", "H*": "H to 2 Ru"}, "along_the_path": {"before": {"eV_against_the_top_on_the_structures_mesh": -0.5, "parting_C4–H6_Å": 1.1, "bonded": "C to 3 Ru; C to 2 Ru"}, "top": {"eV_against_the_top_on_the_structures_mesh": 0.0, "parting_C4–H6_Å": 1.61, "bonded": "C to 3 Ru; C to 2 Ru; C to 1 Ru; H to 1 Ru"}, "after": {"eV_against_the_top_on_the_structures_mesh": -0.49, "parting_C4–H6_Å": 2.53, "bonded": "C to 3 Ru; C to 2 Ru; C to 1 Ru; H to 2 Ru"}}, "at_the_top": {"bonds_to_the_slab_Å": {"C1–Ru(s)": [1.99, 2.06, 2.11], "C3–Ru(s)": [2.07, 2.13], "C4–Ru(s)": [2.28], "H6–Ru(s)": [1.69]}, "own_bonds_Å": {"C1–N2": 1.31, "N2–C3": 1.38, "C3–C4": 1.45, "C4–H5": 1.1, "C4–H7": 1.09}, "bader_charge_e": -0.88, "bader_charges_e": {"C1": 0.12, "N2": -1.1, "C3": 0.13, "C4": -0.09, "H5": 0.07, "H6": -0.07, "H7": 0.06}, "work_function_eV": {"clean": 4.87, "with_it": 4.73}, "d_band_centre_of_the_bonded_atoms_when_clean_eV": -1.45, "largest_move_of_a_slab_atom_Å": 0.16, "wavenumbers_cm-1": "901i 151 188 235 297 324 355 390 467 540 606 867 920 1044 1101 1191 1285 1405 1766 3000 3110", "structure_Å": "C1 0.00 0.00 0.01; N2 0.68 -0.28 1.10; C3 1.95 0.24 1.29; C4 2.81 -0.52 2.17; H5 2.30 -1.18 2.89; H6 3.40 -1.83 1.44; H7 3.72 -0.05 2.53; Ru(s) 0.31 1.41 -1.45; Ru(s) 0.60 -1.38 -1.47; Ru(s) -1.87 -0.24 -0.65; Ru(s) 2.65 1.60 -0.10; Ru(s) 2.94 -1.13 -0.02"}}, "run_times": ["a search for a fragment's poses with the learned potential PET-MAD (87 atoms): 383 s on 16 vCPUs (Intel Xeon).", "a search for a step's saddles with the learned potential PET-MAD (87 atoms): 791 s on 16 vCPUs (AMD EPYC).", "rev-vdW-DF2 search for a saddle and its ends in our DFT code, with the learned potential PET-MAD choosing the steps, 2 runs (87 atoms): 626 to 886 s each on 16 vCPUs (AMD EPYC).", "rev-vdW-DF2 relaxation of a slab in our DFT code (80 atoms): 45 s on 16 vCPUs (AMD EPYC).", "rev-vdW-DF2 single point on a slab in our DFT code, with a search for lower electronic states, 3 runs (80 to 87 atoms): 31 to 570 s each on 16 vCPUs (AMD EPYC).", "r²SCAN+rVV10 single point on a slab in our DFT code, with a search for lower electronic states, 2 runs (80 to 87 atoms): 170 to 1,254 s each on 16 vCPUs (AMD EPYC, Intel Xeon).", "optB88-vdW single point on a slab in our DFT code, with a search for lower electronic states, 2 runs (80 to 87 atoms): 45 to 99 s each on 16 vCPUs (AMD EPYC).", "RPBE single point on a slab in our DFT code, with a search for lower electronic states, 2 runs (80 to 87 atoms): 39 to 111 s each on 16 vCPUs (AMD EPYC, Intel Xeon).", "searches for saddles and their ends with a learned potential, and not DFT (87 atoms): 28 s on one shared H100.", "rev-vdW-DF2 force constants of an adsorbate by finite differences in our DFT code, 2 runs (87 atoms): 566 to 1,123 s each on 16 vCPUs (Intel Xeon)."]}